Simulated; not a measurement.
{"formula": "RuSb2", "space_group": "Pnnm", "property": "Seebeck coefficient against doping and temperature", "of": {"carriers": "holes"}, "method": {"name": "Boltzmann equation at a constant relaxation time, on HSE06's bands with spin–orbit coupling, as our own script fitted them to its levels and r²SCAN's", "program": "The DFT code and BoltzTraP2 26.3.1", "known_error": "In our tests on 16 doped crystals with gaps under 1 eV in r²SCAN, it missed 66 measured coefficients by 20 μV/K in the median, and nine in ten by under 70."}, "notes": ["BoltzTraP2 interpolated the bands from 493 k-points that symmetry leaves distinct, and misses further points near the edges by about 2 meV.", "In an intermetallic compound of a transition metal, HSE06 can make the gap far too wide.", "The undoped values hang on the gap, and the coefficient above all on the assumption that electrons and holes have the same relaxation time. At 300 K they hold only for a perfect crystal, since a real one's defects can outnumber so few carriers.", "Each mass is that of one parabolic band with as many holes and the same conductivity or Seebeck coefficient. Those are of the holes alone, and count the undoped crystal's own among them.", "The values without an axis are for grains of all orientations side by side.", "While one sign of carrier conducts, the coefficient depends on how the relaxation time changes with energy, and not on its length. The second set of values has scattering in proportion to the density of states, which in doped crystals missed measurements by more, nearly always falling short, and sometimes had the wrong sign.", "Doping only moves the Fermi level in the static crystal's bands, which is crude at 10²¹ per cm³. Phonon drag and polarons are left out, and whether the crystal can be so doped or so heated isn't calculated."], "caution": "The crystal's structure or ground state is in some doubt; see the notes after the results.", "values": {"net_doping_per_cm3": [1e+18, 1e+19, 1e+20, 1e+21], "seebeck_coefficient_microvolt_per_K": {"300 K": [445, 254, 129, 61], "600 K": [478, 405, 237, 113], "900 K": [179, 370, 308, 152]}, "seebeck_coefficient_with_scattering_by_density_of_states_microvolt_per_K": {"300 K": [380, 187, 39, 12], "600 K": [403, 281, 111, 31], "900 K": [129, 258, 174, 55]}, "seebeck_coefficient_by_axis_microvolt_per_K": {"a": {"300 K": [441, 250, 128, 60], "600 K": [452, 402, 235, 108], "900 K": [127, 344, 304, 146]}, "b": {"300 K": [449, 257, 129, 60], "600 K": [550, 406, 235, 113], "900 K": [387, 441, 308, 152]}, "c": {"300 K": [442, 253, 130, 64], "600 K": [381, 408, 242, 118], "900 K": [-1, 283, 314, 160]}}, "conductivity_over_relaxation_time_1e18_per_ohm_m_s": {"300 K": [0.073, 0.72, 7.1, 67], "600 K": [0.09, 0.7, 6.9, 63], "900 K": [0.57, 0.88, 6.4, 57]}, "conductivity_over_relaxation_time_by_axis_1e18_per_ohm_m_s": {"a": {"300 K": [0.068, 0.67, 6.3, 61], "600 K": [0.083, 0.64, 6.2, 56], "900 K": [0.55, 0.81, 5.7, 50]}, "b": {"300 K": [0.1, 1.0, 10, 92], "600 K": [0.12, 0.98, 9.7, 87], "900 K": [0.61, 1.1, 8.9, 79]}, "c": {"300 K": [0.05, 0.49, 4.8, 48], "600 K": [0.067, 0.49, 4.8, 46], "900 K": [0.55, 0.69, 4.6, 42]}}, "undoped_seebeck_coefficient_microvolt_per_K": {"300 K": 219, "600 K": 162, "900 K": 140}, "undoped_seebeck_coefficient_with_scattering_by_density_of_states_microvolt_per_K": {"300 K": 537, "600 K": 227, "900 K": 100}, "undoped_seebeck_coefficient_by_axis_microvolt_per_K": {"a": {"300 K": 108, "600 K": 94, "900 K": 86}, "b": {"300 K": 685, "600 K": 449, "900 K": 368}, "c": {"300 K": -158, "600 K": -77, "900 K": -44}}, "undoped_conductivity_over_relaxation_time_1e18_per_ohm_m_s": {"300 K": 0.00011, "600 K": 0.051, "900 K": 0.55}, "undoped_conductivity_over_relaxation_time_by_axis_1e18_per_ohm_m_s": {"a": {"300 K": 0.00011, "600 K": 0.05, "900 K": 0.54}, "b": {"300 K": 0.00011, "600 K": 0.053, "900 K": 0.57}, "c": {"300 K": 0.00011, "600 K": 0.049, "900 K": 0.55}}, "undoped_carriers_of_each_sign_per_cm3": {"300 K": 940000000000000.0, "600 K": 4.5e+17, "900 K": 5.3e+18}, "fermi_level_below_the_valence_band_top_eV": {"300 K": [-0.07, 0.0, 0.1, 0.28], "600 K": [-0.19, -0.08, 0.06, 0.26], "900 K": [-0.24, -0.18, -0.01, 0.23]}, "conductivity_mass_in_electron_masses": {"300 K": [0.39, 0.39, 0.4, 0.42], "600 K": [0.4, 0.4, 0.41, 0.45], "900 K": [0.44, 0.44, 0.44, 0.49]}, "seebeck_mass_in_electron_masses": {"300 K": [0.69, 0.7, 1.1, 2.1], "600 K": [1.2, 1.2, 1.4, 2.1], "900 K": [1.6, 1.6, 1.7, 2.1]}, "highest_power_factor_over_relaxation_time_1e10_W_per_m_K2_s": {"300 K": 25, "600 K": 80, "900 K": 130}, "doping_at_that_power_factor_per_cm3": {"300 K": 1e+21, "600 K": 1e+21, "900 K": 1e+21}, "seebeck_coefficient_at_that_power_factor_microvolt_per_K": {"300 K": 61, "600 K": 113, "900 K": 152}, "with_a_coefficient_of_at_least_100_microvolt_per_K": {"highest_power_factor_over_relaxation_time_1e10_W_per_m_K2_s": {"300 K": 20}, "doping_at_that_power_factor_per_cm3": {"300 K": 3e+20}, "seebeck_coefficient_at_that_power_factor_microvolt_per_K": {"300 K": 101}}, "gap_of_these_bands_eV": 0.52}, "structure": {"cell": {"a": 5.979, "b": 6.714, "c": 3.214}, "sites": [["Ru", "2a", 0, 0, 0], ["Sb", "4g", 0.1825, 0.3588, 0]], "relaxed_in": "r²SCAN", "starting_structure": "a measured one from the Crystallography Open Database"}, "ground_state": {"method": "r²SCAN", "program": "dft", "energy_above_hull_meV_per_atom": 0, "magnetic_order": "none"}, "notes_on_the_results": {"notes": ["The bands are r²SCAN's, corrected by a fit to HSE06's own levels at 54 k-points. Near the edges the fit misses a point that is left out of it by about 8 meV, on average.", "The bands have a gap of 0.52 eV, against a gap of 0.18 eV in r²SCAN with spin–orbit coupling. HSE06 was made self-consistent on a thin k-mesh, which can widen a narrow gap by about 0.05 eV.", "Within 0.3 eV of their top, the valence bands have maxima at the zone-boundary point k = (0.5, 0.5, 0.5) (one valley, shared by 2 bands), at a point near k = (0, 0.33, 0.23) (4 valleys, 0.11 eV lower), at the zone-boundary point k = (0, 0.5, 0.5) (one valley, 0.15 eV lower), at a point near k = (0.35, 0, 0.16) (4 valleys, 0.15 eV lower) and further off at other points. Here k is in the reciprocal axes of the conventional cell. Valleys with a barrier of under 15 meV between them count as one.", "The undoped crystal's own electrons and holes change the coefficient by 10 μV/K or more up to 10¹⁸ per cm³ at 600 K and up to 10¹⁹ at 900 K, and the second set's often at heavier doping and lower temperature too. Those values hang on the gap, and on giving electrons and holes the same relaxation time.", "The highest power factor is sought among the dopings of 10¹⁷ to 10²¹ per cm³ that give the coefficient the carriers' own sign, and leave the Fermi level within 0.5 eV of the gap. At 300, 600 and 900 K it is still rising at one of those limits. At 300 K its coefficient is under 100 μV/K in size, so the carriers' own conduction of heat would leave a poor thermoelectric.", "The remaining notes are on the crystal's structure and ground state.", "In r²SCAN, a gap as narrow as this crystal's is often half the real one, or less."]}, "run_times": {"this_property": ["r²SCAN+SOC single point with band energies, 6 runs (6 atoms, 160 k-points): from 15 s to 20 s (both of those: bands at 117 k-points) on 16 vCPUs (AMD EPYC), summing to 96 s.", "r²SCAN+SOC single point with band energies, 2 runs (6 atoms, 160 k-points): 18 s (bands at 12 k-points) and 22 s (bands at 3 k-points) on 4 vCPUs (AMD EPYC).", "Gaussian-process model of a hybrid's correction to the bands, 4 runs: 1 to 2 s each on 4 vCPUs (Intel Xeon), summing to 5 s.", "HSE06+SOC single point with band energies, 3 runs (6 atoms, 45 k-points, light settings): from 60 s (bands at 12 k-points) to 71 s (bands at 18 k-points) on 16 vCPUs (AMD EPYC), summing to 3.3 min.", "BoltzTraP2, band interpolation and Boltzmann transport (6 atoms, 8 bands, 493 irreducible k-points): 5 s on 4 vCPUs (AMD EPYC).", "BoltzTraP2, band interpolation and search for valleys (6 atoms, 8 bands, 493 irreducible k-points): 4 s on 4 vCPUs (AMD EPYC).", "Together these used 82 vCPU-minutes."]}}